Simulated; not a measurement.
{"formula": "Cs6PbCl8", "space_group": "R-3", "property": "refractive index and optical absorption", "method": {"name": "r²SCAN+rVV10 by independent particles, moved to HSE06's gap, without excitons, local fields, phonons or spin–orbit coupling", "program": "dft", "known_error": "In our tests on 54 crystals with direct gaps over 1.2 eV, it missed the refractive index measured below the gap by 3% on average, while Abbe numbers were about a quarter too high, and absorption near the edge was often only half the measured."}, "notes": ["The onsets share the error of HSE06's gap. In our tests on ten halides of Tl or Pb, HSE06 without spin–orbit coupling missed the measured gap by 0.3 eV on average, either way.", "In our tests on five halides of Tl or Pb, HSE06's gap with the coupling was 0.4 to 1.0 eV narrower than the measured one.", "Coordinates of k are in the reciprocal axes of the conventional cell.", "The remaining notes are on the crystal's structure and ground state.", "Without spin–orbit coupling, the gap in r²SCAN+rVV10 of a halide of Tl or Pb is typically about 10% too narrow.", "With spin–orbit coupling a gap in r²SCAN+rVV10 is usually too narrow, so it needn't be nearer the real one than the gap without."], "caution": "Some of these results are doubtful; see the notes after them.", "values": {"refractive_index_at_long_wavelengths": 1.69, "electronic_permittivity": 2.85, "refractive_index_at_589_nm": 1.72, "birefringence_at_long_wavelengths": 0.003, "birefringence_at_589_nm": 0.003, "abbe_number": 34, "onset_of_direct_absorption_at_1_per_μm_eV": 5.45, "onset_above_band_gap_eV": 0.0, "onset_of_direct_absorption_at_10_per_μm_eV": 5.52, "direct_absorption_at_589_nm_per_μm": 0, "efficiency_of_an_ideal_solar_cell_0.5_μm_thick_by_direct_absorption_percent": 0.0}, "structure": {"cell": {"a": 9.92, "c": 20.004}, "sites": [["Cs", "18f", 0.0168, 0.4079, 0.9174], ["Pb", "3a", 0, 0, 0], ["Cl", "6c", 0, 0, 0.3437], ["Cl", "18f", 0.0081, 0.2465, 0.0811]], "relaxed_in": "r²SCAN+rVV10", "starting_structure": "a calculated one from the Alexandria database"}, "ground_state": {"method": "r²SCAN+rVV10", "program": "dft", "energy_above_hull_meV_per_atom": 29, "magnetic_order": "none"}, "notes_on_the_results": {"notes": ["Every transition is moved up by 0.59 eV, which makes the least direct gap 5.45 eV, as in HSE06. That is also its band gap.", "The transition across r²SCAN+rVV10's least direct gap, at a point near k = (0, 0, 1.2), is allowed: its Kane energy 2|p|²/m is 1.04 eV, as a mean over polarisations (0.00 across c and 3.1 along c).", "The polarisations' onsets lie close together: their spread, from where one reaches 1 per μm to where all do, is 0.04 eV.", "Up to 12 eV, the mean ε₂, smoothed by 0.1 eV, has 5 peaks, of which the lowest in energy and the most prominent are 2.9 at 5.7 eV, 4.9 at 6.8 eV, 2.7 at 8.8 eV and 2.7 at 10.4 eV.", "Spin–orbit coupling, which is left out, narrows the least direct gap by 0.81 eV, and may move the onsets by as much."]}, "run_times": {"this_property": ["HSE06 single point with band energies (15 atoms, 16 k-points, bands at 4 k-points): 51 s on 16 vCPUs (Intel Xeon).", "r²SCAN+rVV10 single point with independent-particle optics (15 atoms, 50 k-points, 158 bands, k·p interpolation between the k-points): 68 s on 4 vCPUs (Intel Xeon).", "r²SCAN+rVV10 single point with independent-particle optics (15 atoms, 50 k-points, 1 k-point for the optics, 51 empty bands): 51 s on 4 vCPUs (Intel Xeon).", "Together these used 22 vCPU-minutes."]}}